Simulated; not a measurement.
{"formula": "GdSb2O4I", "space_group": "P4/mmm", "property": "band gap", "method": {"name": "HSE06, without phonons or spin–orbit coupling, but for the values that name the coupling", "program": "dft", "known_error": "In our tests on 31 oxides and halides of Zn, Cd, Ga, In, Ge, Sn or Sb, HSE06's gap was nearly always narrower than the measured one, by 0.55 eV on average."}, "notes": ["Whether the gap is direct is judged in the zone of the magnetic cell, which is twice as large as the crystal's primitive cell and folds its bands.", "That is with the moments along c, and is only an estimate, since a magnet's band edges may be other states in the two methods.", "The remaining notes are on the crystal's structure and ground state.", "r²SCAN can choose the wrong magnetic order, or give one to a crystal that really has none."], "values": {"band_gap_eV": 1.38, "gap_type": "indirect", "least_direct_gap_eV": 1.98, "band_gap_with_spin_orbit_eV": 1.24}, "structure": {"cell": {"a": 3.844, "c": 9.55}, "sites": [["Gd", "1a", 0, 0, 0], ["Sb", "2h", 0.5, 0.5, 0.2561], ["O", "4i", 0, 0.5, 0.1498], ["I", "1b", 0, 0, 0.5]], "relaxed_in": "r²SCAN", "starting_structure": "a calculated one, made by putting other elements into a structure from the Materials Project or the Crystallography Open Database and relaxing it with the learned potential PET-OMat"}, "ground_state": {"method": "r²SCAN", "program": "dft", "energy_above_hull_meV_per_atom": 26, "band_gap_eV": 0.99, "band_gap_with_spin_orbit_eV": 0.84, "magnetic_order": "antiferromagnetic"}, "notes_on_the_results": {"notes": ["The gap with spin–orbit coupling is HSE06's, less the 0.14 eV that the coupling takes from the gap in r²SCAN on this structure."]}, "run_times": {"this_property": ["HSE06 single point with band energies (16 atoms, 32 k-points, bands at 2 k-points, spin-polarised): 25 s on 16 vCPUs (AMD EPYC).", "PBEsol+U single point (16 atoms, 9 k-points, spin-polarised): 15 s on 4 vCPUs (AMD EPYC 7R43).", "HSE06 single point (16 atoms, 32 k-points, spin-polarised): 13 s on 16 vCPUs (AMD EPYC).", "Together these used 11 vCPU-minutes."]}}